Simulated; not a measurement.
{"formula": "Zn4GaAl4", "space_group": "I4/mmm", "property": "optical response and colour of a metal", "method": {"name": "r²SCAN", "program": "dft", "known_error": "In our tests on 21 metals, its reflectance near 633 nm missed the measured one by 4 percentage points in the median, but by 19 to 28 in copper, TiN and AuAl₂, and in an earlier test by 38 in VN."}, "notes": ["The spectrum is that of independent particles, without local fields or spin–orbit coupling. The free electrons' damping isn't calculated, but taken as 0.1 eV. The transitions between bands are smeared by 0.1 eV, and their lifetimes, which would smooth peaks and dips, are left out.", "A reflectance is a flat surface's at normal incidence, and the colour is that of its mirror reflection in daylight. They and ε are means over polarisations. The film is free-standing and has that mean ε, and the sunlight is AM1.5G. The sphere is far smaller than the wavelength, and a value for a range is a mean over photon energy. The dip is the lowest clear local minimum from 390 to 750 nm, and its place is only rough.", "The lowest plasmon is taken as the first energy at which ε₁ rises through zero with an ε₂ under 2, or under 5 if that zero is sharp. The strongest peak of energy loss can lie far higher. Over 8 eV ε₁ often grazes zero, so the plasmon can be many eV wide, and another zero could have counted. Its energy hasn't been tested against measurement."], "structure": {"cell": {"a": 8.401, "c": 3.952}, "sites": [["Zn", "8i", 0.3388, 0, 0], ["Ga", "2a", 0, 0, 0], ["Al", "8h", 0.3313, 0.3313, 0]], "relaxed_in": "r²SCAN", "starting_structure": "a calculated one from the Alexandria database"}, "values": {"unscreened_plasma_energy_of_free_electrons_eV": 10.92, "least_unscreened_plasma_energy_over_polarisations_eV": 10.62, "polarisation_of_plasmon_and_onset": "none, as they are those of the mean ε", "lowest_plasmon_eV": 14.39, "interband_onset_eV": null, "reflectance_percent": {"450 nm": 88, "550 nm": 85, "633 nm": 79, "650 nm": 78}, "permittivity_at_633_nm": {"ε1": -32, "ε2": 40}, "dip_in_reflectance": {"wavelength_nm": 690, "reflectance_percent": 76}, "interband_ε2": {"0.5 eV": 134, "0.75 eV": 43, "1 eV": 21, "1.25 eV": 13, "1.5 eV": 11, "2 eV": 39, "3 eV": 8.6, "5 eV": 1.3}, "plasmonic_quality_−ε1/ε2_at_633_nm": 0.78, "colour_CIELAB": {"L*": 93, "a*": -2, "b*": -3, "C*": 3}, "sunlight_absorbed_by_an_opaque_piece_percent": 12, "daylight_through_a_10_nm_film_percent": 7, "width_of_hyperbolic_range_eV": 0.0, "absorption_of_a_small_sphere_in_water_um2_per_um3": {"400 to 700 nm": 3.9, "700 to 1350 nm": 1.2}, "mean_interband_ε2_from_800_to_2500_nm": 33}, "ground_state": {"method": "r²SCAN", "program": "dft", "energy_above_hull_meV_per_atom": 59, "magnetic_order": "none"}, "notes_on_the_results": {"notes": ["The free electrons' plasma energy is 10.92 eV (10.6 across c and 11.5 along c). With the transitions between bands, the lowest plasmon lies at 14.39 eV, where the mean ε₁ rises through zero and ε₂, with the free electrons' part, is 0.36.", "Up to 8 eV, the mean ε₂ of the transitions between bands has a local peak of 39 at 2.0 eV. It is already over 1 at 0.3 eV, the lowest energy that is looked at, so no onset is given. A clear window, in which it stays under 1 just above the plasmon, is looked for only where the plasmon lies under 5 eV.", "Between 0.5 and 5 eV, a small sphere of it in water absorbs with its most prominent peak at 1.74 eV, where its cross-section for each volume is 4.1 μm² per μm³ and ε is −19 + 33i for the polarisation that absorbs most. By 5 eV that cross-section has risen further, to 29. The sphere's plasmon needs ε₁ near −3.5 and a small ε₂."]}, "run_times": {"this_property": ["r²SCAN single point with independent-particle optics (9 atoms, 648 k-points, 82 bands, k·p interpolation between the k-points): 58 s on 4 vCPUs (AMD EPYC)."]}}